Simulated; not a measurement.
{"formula": "YNi4Cd", "space_group": "F-43m", "property": "magnetocrystalline anisotropy and orbital moments", "method": {"name": "r²SCAN with spin–orbit coupling, by second variation with a local stand-in for r²SCAN's exchange–correlation kernel in the spins' response", "program": "dft", "known_error": "We haven't tested its orbital moments against measurements."}, "notes": ["Orbital moments are means over a site's atoms, within atomic spheres, in second variation, and positive where parallel to the atom's spin.", "The finest k-mesh has 432 points, with 58 empty bands and a smearing of 0.1 eV."], "caution": "The crystal's structure or ground state is in some doubt; see the notes after the results.", "structure": {"cell": {"a": 6.97}, "sites": [["Y", "4a", 0, 0, 0], ["Ni", "16e", 0.6238, 0.6238, 0.6238], ["Cd", "4c", 0.25, 0.25, 0.25]], "relaxed_in": "r²SCAN", "starting_structure": "a calculated one from the Open Quantum Materials Database"}, "values": {"anisotropy_constant_MJ_per_m3": null, "spin_magnetisation_T": 0.1, "orbital_moments_μB": {"spins along a": {"Ni": 0.015}}}, "ground_state": {"method": "r²SCAN", "program": "dft", "energy_above_hull_meV_per_atom": 0, "magnetic_order": "ferromagnetic", "kind_of_order_is_decided_in_this_method": false}, "notes_on_the_results": {"notes": ["Spin–orbit coupling is added to the collinear state by second variation. In r²SCAN the spin moments within atomic spheres are Y −0.05, Ni 0.23 μB.", "The crystal and its order are cubic, so to second order in the coupling no direction is favoured. The fourth-order constant that is left isn't calculated. In a metal it is usually some hundredths of a MJ/m³, but can be much more where an atom has a large orbital moment.", "The remaining notes are on the crystal's structure and ground state.", "The magnetic order is undecided, since the lowest states are too close to rank with confidence. DFT often gives a metal weak moments that the real one lacks, so this one's may not be real."]}, "run_times": {"this_property": ["r²SCAN single point with force-theorem magnetic anisotropy (6 atoms, 432 k-points, spin-polarised): 36 s on 4 vCPUs (AMD EPYC)."]}}